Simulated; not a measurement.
{"formula": "MgAu2F8", "space_group": "P2_1/c", "property": "point defect", "of": {"defect": "F vacancy", "site": ["F", "4e", 0.4287, 0.6974, 0.2788]}, "method": {"name": "r²SCAN supercell at one k-point, searched from several starting structures in PBEsol, corrected for its size, and set against HSE06's band edges", "program": "VASP 6.6.1, with our DFT code for the band edges and the permittivity, our DFT code for the search for higher spins, and pydefect 0.10.1 for the correction", "known_error": "Seven anion vacancies' levels were 0.6 eV from measured ones on average; formation energies were 0.5 eV off for Schottky and Frenkel pairs, nearly all in halides, and a like calculation of neutral oxygen vacancies was 0.8 eV off."}, "notes": ["F₂ is taken as no richer than at 1000 K and 1 bar, and all else is at 0 K.", "The remaining notes are on the crystal's structure and ground state.", "In our tests on compounds of Rh, Ir, Pd, Pt or Au with oxygen or a halogen, the gap in r²SCAN was typically 30 to 50% narrower than HSE06's, which may itself be too wide.", "With spin–orbit coupling a gap in r²SCAN is usually too narrow, so it needn't be nearer the real one than the gap without."], "caution": "Some of these results are doubtful; see the notes after them.", "structure": {"cell": {"a": 5.494, "b": 5.543, "c": 10.694, "beta": 109.55}, "sites": [["Mg", "2a", 0, 0, 0], ["Au", "4e", 0.3715, 0.206, 0.3363], ["F", "4e", 0.0739, 0.0986, 0.19], ["F", "4e", 0.1671, 0.2109, 0.4553], ["F", "4e", 0.3251, 0.6866, 0.521], ["F", "4e", 0.4287, 0.6974, 0.2788]], "relaxed_in": "r²SCAN", "starting_structure": "a measured one from the Crystallography Open Database"}, "values": {"host_band_gap_eV": 4.18, "stable_charges": null, "transition_levels": [{"charges": "+1/0", "above_valence_band_eV": null, "below_conduction_band_eV": null}, {"charges": "0/-1", "above_valence_band_eV": 3.71, "below_conduction_band_eV": 0.47}], "formation_energy_with_fermi_level_at_valence_band_top_eV": {"+1": null, "0": 1.05, "-1": 4.75}, "formation_energy_with_fermi_level_in_mid_gap_eV": 1.05, "growth_for_these_energies": {"favours_the_defect": "most", "chemical_potentials_from_elements_at_0_K_eV": {"F": -1.6}, "in_equilibrium_with": ["elemental Au", "solid MgF₂ from the Materials Project"]}, "opposite_growth": {"chemical_potentials_from_elements_at_0_K_eV": {"F": -1.09}, "in_equilibrium_with": ["F₂ gas at 1000 K and 1 bar"], "adds_to_formation_energy_eV": 0.51}, "unpaired_electrons": {"+1": 0, "0": 1, "-1": 0}}, "ground_state": {"method": "r²SCAN", "program": "our DFT code", "energy_above_hull_meV_per_atom": 0, "magnetic_order": "none"}, "notes_on_the_results": {"notes": ["Charges from +1 to −1 were calculated, in a supercell of 88 atoms whose images lie 11.1 Å apart. There, at one mean-value k-point, away from Γ, VASP relaxed seven defect structures with PBEsol, and then, with r²SCAN, the best at each charge that the defect held. A relaxation stops, often at its first step in the second functional, once it is predicted to gain under 4 meV more in the first or 8 meV in the second, and that gain is counted. One that runs out of steps may have up to 50 meV left. The size correction (after Kumagai and Oba) uses a static permittivity of 3.8 to 4.9 by axis. Of three sites it is on the one that is lowest at a charge of +1, by 0.07 and 0.09 eV in PBEsol. Its other charges were started only there, and on another site its levels may differ. Of the four sites that F has, only three were calculated.", "Aligned by the mean electrostatic potential, HSE06's valence-band top lies 1.04 eV below r²SCAN's, and its conduction-band bottom 0.67 eV above r²SCAN's, whose gap is 2.47 eV with the supercell's settings. These values leave out spin–orbit coupling, which narrows the ground state's gap by 0.14 eV. Unless it is said below, a deep level stays put while those edges move, so its depth changes by that edge's shift.", "At a charge of +1, its nearest Au (at first 1.90 Å away) moves about 0.2 Å outwards. At a charge of 0, with one unpaired electron and 66% of the atoms' spin on one Au, its nearest Au (at first 1.90 Å away) moves about 0.1 Å inwards. At a charge of −1, its nearest Au (at first 1.90 Å away) moves about 0.15 Å inwards.", "Where a closed shell's last filled and first empty orbitals lay close in energy and were at least partly localised, our DFT code relaxed it in r²SCAN both without spin and as a triplet. For the charge of −1, where they lay 0.08 eV apart, the triplet lies 0.83 eV higher than the closed shell once the spread carriers have moved with the band edges (0.16 eV higher before). No state with opposed spins and no net moment was sought.", "The following capture's numbers are only for information, and aren't settled, since the energy of one of its two charges isn't. At a charge of +1 the defect can capture an electron from the conduction-band bottom, which frees 2.78 eV. The energy that the atoms then give to phonons is uncertain, since before they move the captured carrier may lie partly in a band, so it isn't given, and nor is what follows from it. Any error in HSE06's gap passes into these energies. The electron is taken from its band's edge, though by this method it first traps itself in this crystal, by 0.97 eV, which would lower the zero-phonon line by as much.", "This method gives each carrier all of its band edge's move from r²SCAN to HSE06, or none of it, though a carrier may really take a part. Carriers that several atoms near the defect share are given none, which may leave the calculated state too low at a charge of +1. So the energy at a charge of +1 turns on that, and isn't settled. That leaves the list of stable charges and the level (+1/0) unsettled.", "These numbers aren't settled, and are only for information. The charges that came out stable are +1, 0 and −1. With the Fermi level at the valence-band top, the formation energy came out at −0.36 eV at a charge of +1. Counted from the valence-band top, the runs put the level (+1/0) at 1.40 eV.", "The level (0/−1) lies inside r²SCAN's own conduction band, and would leave the gap if it moved with that edge to HSE06's. By this method, the last electron at a charge of −1 is bound hardly more deeply, if at all, than one that traps itself in the perfect crystal, which gains 0.97 eV with its self-interaction avoided. So it may belong or pass to the host, and that charge may not be stable. HSE06 often makes so wide a gap too narrow, by a few tenths of an eV or, in the widest, by over 2 eV, so levels may lie further from one edge or both than is given, and one just inside the true gap may be missed. The edges' error also passes into the formation energies of charged states, and of those with a shallow or localised carrier.", "The remaining notes are on the crystal's structure and ground state.", "Learned potentials relaxed some other structures of this formula and put them higher, and DFT didn't calculate them, so one may still be lower."]}, "run_times": {"this_property": ["Our DFT code, r²SCAN single point (22 atoms, 36 k-points): 12 s on 4 vCPUs (AMD EPYC).", "Our DFT code, HSE06 single point with band energies (22 atoms, 36 k-points, bands at 4 k-points): 2.1 min on 16 vCPUs (AMD EPYC).", "Our DFT code, r²SCAN single point with band energies (22 atoms, 72 k-points, bands at 4 k-points): 19 s on 4 vCPUs (AMD EPYC).", "Our DFT code, r²SCAN DFPT Γ-point phonons, permittivity and Born charges with their ground state (22 atoms, 48 k-points, further k-points of its own for the field's response): 86 s on 16 vCPUs (AMD EPYC).", "pydefect, finite-size charge corrections, 8 runs: 2 to 5 s each on 4 vCPUs, summing to 24 s.", "Our DFT code, r²SCAN relaxation of a supercell's atoms, to compare its spins, 2 runs (87 atoms, 1 k-point): 3.9 min (5 steps) and 10 min (spin-polarised, 6 steps) on 4 vCPUs (Intel Xeon).", "Its runs, timed or not, include those on the perfect crystal, and any on an element, but not those behind its hull of competing phases."]}}